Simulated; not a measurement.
{"material": "HfPd₃ on ZnO(000-1)", "family": "contacts to zinc oxide and gallium oxide", "design": {"semiconductor": "ZnO", "face": "(000-1)", "contact": "HfPd3"}, "name": "HfPd₃ on ZnO(000-1)", "semiconductor": "ZnO", "semiconductor_face": "(000-1)", "contact": "HfPd3", "contact_structure": "relaxed from COD 1523506", "contact_space_group": "P6_3/mmc", "spin": "none, so any magnetic order is left out", "terminating_element": null, "segregated_element": null, "method": "Periodic cells of alternating semiconductor and contact, each with two interfaces and its own orientation of the contact, which takes the strain. The learned potential PET-MAD chose each cell's endings and arrangement. Our DFT code then relaxed all but the semiconductor's middle in r²SCAN (PAW, 480 eV). A barrier joins r²SCAN's Fermi level to the bulk's HSE06 band edges through the electrostatic potential in that middle, with spin–orbit coupling in the valence edge. It is the named face's, and the interface energy is the mean of that face's and the opposite one's. The interface energy is against the bulk semiconductor and the strained contact, whose strain energy is the learned potential's, at the chemical potentials given, which are in the middle of any range that is left free, and against the pure element for any added atoms. That with no reservoir has each cell at the potentials that favour it least, of those that the two crystals allow. A relaxation has settled once its forces are under 0.12 eV/Å and the next step promises under 0.03 eV, or once they are under 0.35 eV/Å and two steps have gained under 0.03 eV.", "check_against_measurements": {"summary": "This method failed its comparison with measurements on such contacts. Against published electron barriers of 28 contacts on ZnO and β-Ga₂O₃, it was 0.57 eV off (root mean square), and 0.28 eV too low on average. The difference between two contacts was 0.75 eV off, which is worse than the 0.25 eV of predicting none, as it makes barriers vary with the metal far more than measured ones do. Compounds and interface energies are unchecked. That comparison came before the search was made to favour stoichiometric faces, and a rerun of most of its cases was still worse than predicting none. The calculated gaps of ZnO and β-Ga₂O₃ are only 2.50 and 4.19 eV, against a measured 3.35 (as quoted in Allen's thesis, University of Canterbury, 2008) and 4.88 (as quoted by Mock et al., Physical Review B 96, 245205, 2017), so hole barriers are probably too low. So these values are this method's, and aren't known to be a real contact's.", "properties": {}}, "notes": ["on this polar face the barrier is rough, as the potential's slope in the semiconductor's middle is followed in a straight line to the face", "every interface is clean and at 0 K; the search lets the outer 3 to 4 Å of each crystal mix, which for a reactive metal can take up most or all of the contact, as that may be only 11 Å thick", "the search is short and can miss the lowest arrangement, and the barriers have no image lowering or band bending", "the k-mesh is shifted to leave out the zone's centre, so states at a band's very edge aren't sampled; a negative barrier means that the Fermi level lies in the band, and its size is rough", "VASP supplied the band edges' small steps from the k-mesh to the true extrema, and the spin–orbit shift", "in choosing the cells, any more or less O than a stoichiometric face has was priced at whichever end of the semiconductor's range of chemical potentials favours it least", "the search could add or remove outer atoms, so the element that meets the contact needn't be the one that usually ends this face"], "caution": "Some of these results are doubtful; see the notes after them.", "electron_barrier_eV": 1.23, "hole_barrier_eV": 1.26, "hse06_band_gap_eV": 2.5, "interface_energy_J_per_m2": -0.75, "interface_energy_with_no_reservoir_J_per_m2": 1.3, "values_are": "means over the cells", "cells_without_a_result": 0, "barrier_standard_error_eV": 0.27, "barrier_standard_error_is": "from the 0.27 eV by which such a contact's cells usually scatter", "chemical_potentials_against_the_elements_eV": {"Zn": -1.64, "O": -1.64, "Hf": -1.78, "Pd": -0.59}, "cells": [{"contact_face": "(0001)", "contact_strains_percent": [-0.2, -0.2], "area_angstrom2": 27.3, "formula": "Hf9O27Pd18Zn26", "electron_barrier_eV": 1.23, "hole_barrier_eV": 1.26, "interface_energy_J_per_m2": -0.75, "rough_electron_barrier_at_the_opposite_face_eV": 0.09, "depth_of_the_deepest_atom_whose_bonding_differs_from_the_bulks_angstrom": 5.2, "k_mesh": [6, 6, 1], "largest_force_eV_per_angstrom": 0.045, "relaxation_settled": true, "thickest_mixed_layer_angstrom": 3.2, "contact_atoms": 27, "contact_atoms_over_3.6_angstrom_from_the_semiconductors": 16, "structure_from_the_learned_potential": {"lattice_angstrom": [[4.858, 2.805, 0.0], [-4.858, 2.805, 0.0], [-4.05, -0.257, 41.224]], "species": ["Hf", "Pd", "Pd", "Pd", "Pd", "Pd", "Pd", "Hf", "Zn", "Zn", "O", "O", "O", "Hf", "Hf", "O", "O", "O", "Zn", "Zn", "Zn", "Zn", "Zn", "Zn", "O", "O", "O", "Zn", "Zn", "Zn", "O", "O", "O", "Zn", "Zn", "Zn", "O", "O", "O", "Zn", "Zn", "Zn", "O", "O", "O", "Zn", "Zn", "Zn", "O", "O", "O", "Zn", "Zn", "Zn", "O", "O", "O", "Zn", "Zn", "O", "O", "O", "Hf", "Zn", "Hf", "Pd", "Pd", "Pd", "Pd", "Pd", "Hf", "Pd", "Pd", "Pd", "Pd", "Hf", "Hf", "Pd", "Pd", "Pd"], "cartesian_positions_angstrom": [[-2.291, 2.456, -17.784], [0.141, 1.074, -17.657], [2.541, 2.457, -17.651], [0.138, 3.842, -17.65], [-3.912, 2.472, -15.422], [-1.465, 3.904, -15.394], [-1.462, 1.04, -15.387], [0.949, 2.485, -14.555], [-2.306, 2.525, -13.563], [4.238, 2.38, -13.408], [0.842, 2.5, -12.616], [-1.896, 2.218, -11.771], [0.116, 5.458, -11.657], [-0.124, 1.729, -10.916], [-3.309, 1.894, -10.36], [0.252, 3.342, -9.679], [1.299, 0.834, -9.536], [-1.598, 1.175, -9.491], [-0.618, 3.302, -7.866], [3.841, 3.252, -7.796], [1.694, 1.635, -7.788], [-1.609, 2.808, -5.614], [0.011, 0.018, -5.606], [1.602, 2.815, -5.608], [1.634, 0.917, -4.919], [-1.65, 0.951, -4.923], [0.013, 3.767, -4.92], [1.619, 0.935, -2.929], [-1.619, 0.935, -2.929], [0.0, 3.74, -2.929], [-1.619, 2.805, -2.296], [0.0, 0.0, -2.296], [1.619, 2.805, -2.296], [-1.619, 2.805, -0.316], [0.0, 0.0, -0.316], [1.619, 2.805, -0.316], [1.619, 0.935, 0.316], [-1.619, 0.935, 0.316], [0.0, 3.74, 0.316], [1.619, 0.935, 2.296], [-1.619, 0.935, 2.296], [0.0, 3.74, 2.296], [-1.619, 2.805, 2.929], [0.0, 0.0, 2.929], [1.619, 2.805, 2.929], [-1.62, 2.812, 4.903], [0.009, -0.005, 4.923], [1.607, 2.79, 4.914], [1.629, 0.924, 5.549], [-1.624, 0.939, 5.491], [-0.008, 3.736, 5.538], [3.145, 3.729, 7.453], [1.649, 0.978, 7.549], [0.046, 3.701, 7.528], [-0.024, 0.012, 8.028], [1.625, 2.796, 8.13], [-1.62, 2.779, 8.209], [-0.275, 0.216, 9.888], [-1.134, 2.507, 10.042], [-0.077, 4.029, 10.587], [-2.511, 2.624, 11.724], [2.562, 2.487, 12.032], [1.15, 3.871, 12.065], [-0.587, 1.048, 12.226], [-2.32, 3.81, 13.381], [0.118, 2.472, 14.192], [0.174, 5.262, 14.315], [2.616, 3.87, 14.536], [1.746, 2.153, 16.543], [-0.694, 3.611, 16.571], [-3.115, 2.225, 16.74], [-0.66, 0.802, 16.715], [-1.46, 2.23, 18.954], [0.948, 0.841, 18.971], [0.945, 3.602, 18.913], [3.365, 2.199, 18.875], [0.129, 2.201, 21.391], [-2.31, 3.583, 21.24], [0.154, 5.002, 21.213], [2.548, 3.62, 21.215]]}, "structure_relaxed_in_r2scan": {"lattice_angstrom": [[4.858, 2.805, 0.0], [-4.858, 2.805, 0.0], [-4.072, -0.229, 41.193]], "species": ["Hf", "Pd", "Pd", "Pd", "Pd", "Pd", "Pd", "Hf", "Zn", "Zn", "O", "O", "O", "Hf", "Hf", "O", "O", "O", "Zn", "Zn", "Zn", "Zn", "Zn", "Zn", "O", "O", "O", "Zn", "Zn", "Zn", "O", "O", "O", "Zn", "Zn", "Zn", "O", "O", "O", "Zn", "Zn", "Zn", "O", "O", "O", "Zn", "Zn", "Zn", "O", "O", "O", "Zn", "Zn", "Zn", "O", "O", "O", "Zn", "Zn", "O", "O", "O", "Hf", "Zn", "Hf", "Pd", "Pd", "Pd", "Pd", "Pd", "Hf", "Pd", "Pd", "Pd", "Pd", "Hf", "Hf", "Pd", "Pd", "Pd"], "cartesian_positions_angstrom": [[-2.277, 2.462, -17.703], [0.15, 1.076, -17.666], [2.548, 2.464, -17.66], [0.151, 3.85, -17.66], [-3.919, 2.474, -15.418], [-1.453, 3.912, -15.395], [-1.451, 1.038, -15.382], [0.949, 2.488, -14.544], [-2.301, 2.53, -13.567], [4.246, 2.371, -13.394], [0.823, 2.506, -12.619], [-1.914, 2.196, -11.785], [0.094, 5.46, -11.654], [-0.15, 1.724, -10.901], [-3.328, 1.897, -10.373], [0.241, 3.342, -9.674], [1.302, 0.834, -9.543], [-1.621, 1.174, -9.489], [-0.527, 3.329, -7.831], [3.715, 3.252, -7.772], [1.63, 1.579, -7.776], [-1.608, 2.808, -5.594], [0.022, 0.005, -5.602], [1.62, 2.821, -5.628], [1.635, 0.923, -4.909], [-1.631, 0.945, -4.913], [0.023, 3.756, -4.907], [1.619, 0.935, -2.929], [-1.619, 0.935, -2.929], [0.0, 3.74, -2.929], [-1.619, 2.805, -2.296], [0.0, 0.0, -2.296], [1.619, 2.805, -2.296], [-1.619, 2.805, -0.316], [0.0, 0.0, -0.316], [1.619, 2.805, -0.316], [1.619, 0.935, 0.316], [-1.619, 0.935, 0.316], [0.0, 3.74, 0.316], [1.619, 0.935, 2.296], [-1.619, 0.935, 2.296], [0.0, 3.74, 2.296], [-1.619, 2.805, 2.929], [0.0, 0.0, 2.929], [1.619, 2.805, 2.929], [-1.614, 2.813, 4.902], [0.017, -0.008, 4.922], [1.615, 2.787, 4.915], [1.634, 0.921, 5.554], [-1.615, 0.938, 5.49], [-0.0, 3.732, 5.541], [3.168, 3.734, 7.45], [1.663, 0.976, 7.557], [0.061, 3.692, 7.532], [-0.006, -0.001, 8.044], [1.646, 2.796, 8.132], [-1.602, 2.78, 8.221], [-0.301, 0.196, 9.896], [-1.12, 2.47, 10.06], [-0.085, 4.016, 10.601], [-2.492, 2.616, 11.729], [2.556, 2.484, 12.075], [1.153, 3.875, 12.063], [-0.576, 1.011, 12.219], [-2.332, 3.781, 13.385], [0.098, 2.473, 14.191], [0.178, 5.274, 14.326], [2.597, 3.847, 14.534], [1.734, 2.169, 16.546], [-0.695, 3.646, 16.555], [-3.121, 2.248, 16.71], [-0.668, 0.825, 16.694], [-1.485, 2.254, 18.928], [0.926, 0.863, 18.938], [0.927, 3.632, 18.887], [3.355, 2.231, 18.912], [0.119, 2.234, 21.336], [-2.321, 3.613, 21.214], [0.142, 5.035, 21.2], [2.536, 3.656, 21.199]]}}], "notes_on_the_results": {"notes": ["in its cell the two crystals have mixed, so the interface isn't abrupt: the barrier there is that of the mixed layer found, and not of the contact's own crystal and face, and the interface energy includes the heat of that reaction, as far as this thin cell and short search let it go", "the search could add or remove atoms at the chemical potentials given, as if from a reservoir, and the interface energy includes what that gained; had the two crystals been their only source, with pure elements left over, the same cells would give 1.30 J/m², or less if those elements reacted in turn"]}, "run_times": ["structure search with the learned potential PET-MAD (80 atoms): 621 s on 16 vCPUs (AMD EPYC).", "r²SCAN relaxation in our DFT code (80 atoms): 221 s on 16 vCPUs (AMD EPYC).", "r²SCAN single point in our DFT code (80 atoms): 747 s on 16 vCPUs (Intel Xeon)."]}